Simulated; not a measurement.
{"formula": "C8H18Cu3N12O6S2", "space_group": "P-1", "property": "band gap and magnetic moments under pressure", "method": {"name": "r²SCAN+rVV10, from cells of slightly less and more volume with the shape and atoms relaxed, at 0 K", "program": "dft", "known_error": "In our tests of r²SCAN on nine mostly stiff crystals without moments, the gap's dE/d ln V was on average 1.0 eV from the measured one and its dE/dP 7 meV per GPa, though a soft crystal's error per GPa can be many times that, and those tests say nothing of a magnet's slopes."}, "notes": ["Its molecules, chains or layers are only weakly bound to one another, so the modulus, and any slope per GPa, is rough.", "The remaining notes are on the crystal's structure and ground state.", "r²SCAN makes azides too stable beside N₂. So an azide can seem stable though the real one would release energy by giving off N₂.", "Without a U, the gap in r²SCAN+rVV10 of a compound with moments on an open d shell can be several times too narrow.", "r²SCAN+rVV10 can choose the wrong magnetic order, or give one to a crystal that really has none."], "caution": "The crystal's structure or ground state is in some doubt; see the notes after the results.", "structure": {"cell": {"a": 8.306, "b": 8.436, "c": 9.187, "alpha": 91.64, "beta": 110.82, "gamma": 115.69}, "sites": [["Cu", "1a", 0, 0, 0], ["Cu", "2i", 0.3158, 0.3146, 0.9367], ["C", "2i", 0.031, 0.63, 0.7549], ["C", "2i", 0.0677, 0.9137, 0.3132], ["C", "2i", 0.2089, 0.959, 0.4841], ["C", "2i", 0.2834, 0.6496, 0.2322], ["O", "2i", 0.1012, 0.2195, 0.7275], ["O", "2i", 0.1118, 0.3312, 0.0418], ["O", "2i", 0.1286, 0.0127, 0.2241], ["N", "2i", 0.2527, 0.0723, 0.9806], ["N", "2i", 0.3362, 0.589, 0.6087], ["N", "2i", 0.3864, 0.5709, 0.7373], ["N", "2i", 0.3786, 0.0493, 0.0796], ["N", "2i", 0.4347, 0.5495, 0.8726], ["N", "2i", 0.4966, 0.0241, 0.1696], ["H", "2i", 0.0123, 0.4359, 0.3665], ["H", "2i", 0.1106, 0.5764, 0.8425], ["H", "2i", 0.117, 0.7756, 0.7733], ["H", "2i", 0.1852, 0.8382, 0.5318], ["H", "2i", 0.1729, 0.6756, 0.1451], ["H", "2i", 0.1867, 0.0476, 0.5553], ["H", "2i", 0.3243, 0.7129, 0.3538], ["H", "2i", 0.3586, 1.0309, 0.4942], ["H", "2i", 0.4132, 0.6954, 0.207], ["S", "2i", 0.1862, 0.4121, 0.2189]], "relaxed_in": "r²SCAN+rVV10", "starting_structure": "a measured one from the Crystallography Open Database"}, "values": {"gap_slope_with_pressure_meV_per_GPa": -103, "gap_slope_with_log_volume_eV": 1.36, "least_direct_gap_slope_with_log_volume_eV": 1.72, "log_moment_slope_with_log_volume": 0.02, "hydrostatic_bulk_modulus_GPa": 13.2}, "ground_state": {"method": "r²SCAN+rVV10", "program": "dft", "energy_above_hull_meV_per_atom": 371, "band_gap_eV": 1.09, "magnetic_order": "ferromagnetic", "kind_of_order_is_decided_in_this_method": false}, "notes_on_the_results": {"notes": ["With 2% less and more volume (steps of 0.02 in ln V), and the shape and atoms relaxed, in the same magnetic order, the pressure changes by +0.29 and −0.24 GPa, which is a bulk modulus of 13.2 GPa. Each 1% of volume changes a by 0.29%, b by 0.35% and c by 0.53%, and the angles too.", "The r²SCAN+rVV10 gap changes by −28 meV when squeezed and by +26 meV when stretched, so dE/d ln V is 1.36 eV and dE/dP is −103.3 meV per GPa.", "The least direct gap changes by −36 meV when squeezed and by +33 meV when stretched, so its dE/d ln V is 1.72 eV and its dE/dP is −129.9 meV per GPa.", "The integral of the spin density's size, which is 0.07 μB per atom, changes by −0.05% when squeezed and by +0.05% when stretched, so d ln m/d ln V is 0.02. The net moment doesn't change.", "The remaining notes are on the crystal's structure and ground state.", "Its volume ends 7% smaller than in the measured structure from which it began. The calculation leaves out thermal and zero-point expansion.", "The magnetic order is undecided, since the lowest states are too close to rank with confidence."]}, "run_times": {"this_property": ["r²SCAN+rVV10 relaxation in a fixed cell, 11 runs (49 atoms, 80 k-points, spin-polarised): from 63 s (1 step) to 3.6 min (10 steps) on 16 vCPUs (AMD EPYC), summing to 27 min.", "r²SCAN+rVV10 single point with band energies, 3 runs (49 atoms, 80 k-points, bands at 53 k-points, spin-polarised): 55 to 76 s each on 16 vCPUs, summing to 3.2 min.", "Together these used 8.2 vCPU-hours."]}}